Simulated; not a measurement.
{"material": "amorphous SiO₂/largely crystalline HfO₂ with an oxide layer of Nb", "family": "dipole layers between amorphous silica and largely crystalline hafnia", "design": {"dopant": "Nb", "codopant": null, "share": 50}, "added_cations_1e14_per_cm2": {"Nb": 7.26}, "method": "Learned potentials made this structure. NEP89 quenched the two films, and PET-MAD relaxed them, and then, with every mass set to 25 u, melted the middle of the stack at 5000 K, held it at 3200 K for 4.5 ps, cooled it to 1400 K in 9 ps and then to 100 K, and relaxed it. r²SCAN at 500 eV (PAW, Γ point, dipole correction) then relaxed it for up to 12 steps, towards 0.12 eV/Å. Atoms tagged 0 stayed where the potentials put them, and those tagged 2 moved as one body. The undoped stacks' and crystalline oxides' values were calculated beforehand in the DFT code, with the same PAW files. A threshold shift is the vacuum step of a blank, which is the same stack with a layer of HfO₂, less this stack's.", "check_against_measurements": "This method missed its check: for six elements, differences between mean shifts were 0.32 V off, where 0.25 was allowed and predicting no change gives 0.44. That supports a large change's direction, and not its size. The other quantities are unchecked. No measured shift was compared for Nb.", "limits": "There is no silicon channel, gate metal or fixed charge, and the layer was put at the interface by hand. The potentials have no explicit long-range electrostatics. PET-MAD's energies favour large dipoles more than r²SCAN's do, so it probably exaggerates differences between layers. The slab's free faces can set its gap. The melt's height is fixed by an assumed volume for each oxide, which the added thickness mostly repeats.", "note": "This is one small glass. Its step scatters from glass to glass by 0.6 to 1.2 V, depending on the layer, so only the mean of many is a prediction. A state's shares are as the DFT code divides it among the atoms, and another division would give other shares.", "zero_of_the_shifts": "The blank only adds HfO₂ to HfO₂, which should shift nothing, yet its vacuum step lies 0.26 ± 0.05 V from that of the stack with no layer, for an unknown cause. So the zero of these shifts is unsure by about that much, and those from the blank were mostly more negative than the measured ones. This layer's mean shift is negative from the blank and positive from the stack with no layer, so the calculation doesn't show which way it moves a threshold.", "threshold_shift_of_all_cells_V": {"mean": -0.194, "standard_error": 0.054, "cells": 128, "mean_from_the_stack_with_no_layer": 0.071}, "r2SCAN": {"vacuum_step_hafnia_less_silica_eV": -1.751, "slab_gap_eV": 3.329, "highest_filled_state_shares": {"O": 0.95, "Si": 0.0, "Hf": 0.04, "Nb": 0.01}, "lowest_empty_state_shares": {"O": 0.3, "Si": 0.0, "Hf": 0.03, "Nb": 0.67}, "threshold_shift_V": 0.077, "largest_force_left_eV_per_angstrom": 0.062, "dopants": {"Nb": {"effective_coordination_number": 4.98, "oxygen_bond_angstrom": 1.941, "share_of_its_oxygens_on_Si": 0.22, "share_of_its_oxygens_on_Hf": 0.53}}, "Si_O_Si_bridges": 44, "oxygens_on_one_Si": 8, "O_O_bonds": 0}, "structure_from_the_learned_potentials": {"cell_angstrom": [10.5, 10.5, 30.0], "elements": "O O O Si O O O Si Si Si O O O O Si O O O O O O O O O O Si Si O O O Si Si O Si O O Si O O O Si Si Si O Si O O Si O O O O O O O O Si O Si O O Si Si O Si O Si Si O Si O O O Hf O O Hf O O Hf O O O Hf O O Hf Hf Hf O O Hf Hf O O O Hf Hf O O O O O O O Hf O Hf Hf Hf O O O O O O O Hf O O Hf O O Hf O Hf O O O Hf Hf O Hf O O O O O O O O Hf Hf O O O O Nb O O Nb O O O O Nb O O O O O Nb O O Nb O O Nb O Nb Nb O", "tags": "1001110110101101100000101001101011100010000010100111001000101100001101112212211111121222211122112122221221111212122211112211211111112121122221211111111111111111111111111111", "positions_angstrom": [[8.686, 9.748, 12.165], [8.244, 7.063, 5.243], [1.873, 1.411, 7.062], [3.624, 5.52, 11.06], [1.888, 8.58, 12.113], [2.521, 6.306, 10.188], [1.326, 9.439, 7.331], [6.772, 6.025, 10.818], [9.776, 2.796, 9.657], [7.905, 9.722, 8.538], [6.763, 2.223, 12.401], [9.821, 8.393, 6.521], [7.461, 7.386, 11.4], [5.263, 0.865, 14.004], [4.308, 3.884, 6.451], [4.308, 8.915, 14.241], [5.948, 2.997, 9.939], [9.495, 9.501, 8.868], [7.973, 9.884, 5.327], [5.726, 4.216, 5.728], [7.394, 2.097, 5.595], [3.8, 10.243, 7.556], [9.909, 1.568, 12.859], [7.485, 3.846, 7.644], [7.273, 5.877, 9.28], [7.238, 3.66, 6.031], [0.405, 1.994, 6.811], [0.487, 2.691, 10.707], [7.283, 4.628, 11.51], [1.698, 5.361, 7.798], [4.924, 9.988, 13.213], [2.68, 9.256, 8.179], [3.628, 3.988, 10.536], [5.8, 2.382, 13.716], [8.392, 2.297, 10.367], [7.784, 0.582, 7.657], [1.443, 4.853, 6.267], [3.001, 4.612, 5.757], [3.375, 3.561, 15.7], [8.394, 4.509, 5.253], [8.338, 4.94, 8.502], [3.43, 1.327, 7.452], [1.965, 6.646, 8.737], [0.536, 7.417, 8.794], [7.39, 9.02, 11.481], [4.382, 4.26, 8.055], [9.494, 4.372, 9.45], [0.031, 8.687, 7.924], [7.431, 8.528, 7.5], [2.471, 9.648, 9.752], [4.509, 3.275, 13.285], [6.217, 9.368, 12.5], [0.649, 3.451, 6.174], [0.347, 5.81, 5.464], [7.157, 9.633, 9.972], [4.195, 2.248, 6.364], [9.213, 5.822, 5.779], [9.158, 5.789, 7.406], [7.113, 3.05, 11.066], [9.852, 1.128, 5.931], [6.515, 3.129, 14.944], [0.798, 1.987, 12.129], [8.248, 0.815, 6.104], [3.086, 7.684, 8.118], [8.273, 8.459, 6.084], [10.147, 2.132, 8.207], [2.487, 9.908, 11.336], [4.474, 3.289, 9.367], [3.798, 1.894, 8.924], [9.227, 0.198, 13.385], [3.926, 10.243, 11.952], [5.14, 6.134, 10.937], [9.154, 0.922, 22.481], [5.23, 9.758, 23.182], [2.0, 6.133, 21.394], [3.956, 2.616, 24.38], [5.429, 6.079, 22.87], [6.53, 10.301, 19.151], [9.501, 7.714, 22.021], [2.35, 4.011, 20.791], [7.064, 3.603, 18.298], [0.826, 7.486, 19.619], [8.772, 1.895, 19.743], [2.85, 7.641, 24.126], [4.282, 6.05, 14.65], [1.062, 4.292, 22.687], [5.323, 2.546, 22.839], [7.783, 0.879, 24.018], [0.392, 6.288, 22.669], [7.035, 9.186, 21.565], [0.984, 0.926, 18.943], [4.807, 9.31, 18.724], [2.609, 4.295, 23.989], [3.41, 9.596, 24.575], [8.907, 3.683, 22.121], [7.124, 6.684, 21.87], [10.491, 2.49, 22.946], [0.287, 9.412, 18.983], [6.029, 8.027, 23.671], [6.878, 5.866, 24.367], [3.816, 4.199, 22.344], [6.344, 4.264, 22.463], [9.483, 0.176, 17.667], [8.744, 9.4, 23.98], [1.155, 8.236, 23.217], [7.994, 7.812, 20.367], [3.4, 6.207, 17.098], [2.618, 7.996, 20.568], [10.373, 5.872, 18.779], [8.004, 7.5, 23.541], [6.405, 1.426, 17.081], [9.152, 2.549, 24.499], [0.819, 5.935, 17.0], [1.478, 2.625, 24.552], [1.58, 6.05, 24.431], [1.134, 0.633, 23.011], [1.278, 9.685, 20.927], [7.941, 3.892, 20.148], [0.039, 6.637, 13.493], [1.817, 4.829, 19.041], [10.241, 9.729, 22.418], [3.883, 7.669, 22.468], [4.036, 9.632, 20.665], [5.29, 2.444, 18.725], [6.167, 10.436, 24.757], [7.838, 7.407, 17.075], [4.297, 4.118, 18.05], [6.346, 2.376, 20.52], [4.11, 0.76, 18.541], [2.698, 0.723, 20.141], [7.534, 0.522, 20.627], [9.269, 9.694, 20.431], [7.916, 4.192, 23.865], [8.917, 5.546, 17.185], [6.447, 0.818, 22.453], [8.736, 5.846, 20.084], [7.363, 9.265, 16.501], [6.677, 2.631, 24.348], [9.308, 5.925, 23.877], [3.833, 0.82, 22.504], [4.035, 5.907, 24.389], [7.577, 4.01, 16.362], [2.709, 1.015, 24.15], [1.33, 2.342, 21.151], [3.673, 2.603, 20.145], [2.421, 9.293, 18.784], [1.525, 0.61, 11.747], [2.943, 4.154, 13.893], [9.228, 7.91, 18.465], [10.445, 9.78, 14.006], [0.895, 8.218, 13.663], [1.518, 4.961, 15.025], [8.914, 2.437, 16.743], [9.844, 3.885, 19.147], [4.129, 7.282, 19.434], [7.893, 0.527, 16.511], [9.279, 7.487, 15.565], [5.854, 5.156, 19.891], [1.93, 7.939, 15.171], [6.604, 7.578, 18.839], [6.395, 5.857, 16.858], [10.162, 2.172, 18.226], [4.819, 8.339, 16.935], [2.988, 5.517, 12.537], [10.156, 5.834, 15.379], [1.71, 2.934, 13.076], [1.064, 3.059, 17.291], [5.151, 5.948, 18.424], [8.23, 0.567, 14.601], [2.374, 4.545, 16.995], [3.826, 7.519, 15.524], [8.944, 4.577, 14.881]]}, "structure_after_r2SCAN": {"cell_angstrom": [10.5, 10.5, 30.0], "elements": "O O O Si O O O Si Si Si O O O O Si O O O O O O O O O O Si Si O O O Si Si O Si O O Si O O O Si Si Si O Si O O Si O O O O O O O O Si O Si O O Si Si O Si O Si Si O Si O O O Hf O O Hf O O Hf O O O Hf O O Hf Hf Hf O O Hf Hf O O O Hf Hf O O O O O O O Hf O Hf Hf Hf O O O O O O O Hf O O Hf O O Hf O Hf O O O Hf Hf O Hf O O O O O O O O Hf Hf O O O O Nb O O Nb O O O O Nb O O O O O Nb O O Nb O O Nb O Nb Nb O", "tags": "1001110110101101100000101001101011100010000010100111001000101100001101112212211111121222211122112122221221111212122211112211211111112121122221211111111111111111111111111111", "positions_angstrom": [[8.679, 9.614, 12.108], [8.244, 7.063, 5.243], [1.873, 1.411, 7.062], [3.593, 5.476, 11.06], [1.806, 8.381, 12.058], [2.52, 6.291, 10.184], [1.326, 9.439, 7.331], [6.75, 5.936, 10.832], [9.746, 2.765, 9.653], [7.905, 9.722, 8.538], [6.77, 2.05, 12.343], [9.821, 8.393, 6.521], [7.46, 7.288, 11.395], [5.222, 0.66, 13.968], [4.308, 3.884, 6.451], [4.339, 8.651, 14.22], [5.926, 2.978, 9.933], [9.495, 9.501, 8.868], [7.973, 9.884, 5.327], [5.726, 4.216, 5.728], [7.394, 2.097, 5.595], [3.8, 10.243, 7.556], [9.892, 1.388, 12.933], [7.485, 3.846, 7.644], [7.248, 5.828, 9.292], [7.238, 3.66, 6.031], [0.405, 1.994, 6.811], [0.413, 2.581, 10.737], [7.256, 4.537, 11.527], [1.698, 5.361, 7.798], [4.88, 9.775, 13.201], [2.68, 9.256, 8.179], [3.583, 3.955, 10.517], [5.779, 2.153, 13.636], [8.357, 2.246, 10.322], [7.784, 0.582, 7.657], [1.443, 4.853, 6.267], [3.001, 4.612, 5.757], [3.386, 3.245, 15.541], [8.394, 4.509, 5.253], [8.338, 4.94, 8.502], [3.43, 1.327, 7.452], [1.965, 6.646, 8.737], [0.536, 7.417, 8.794], [7.369, 8.918, 11.443], [4.382, 4.26, 8.055], [9.479, 4.348, 9.46], [0.031, 8.687, 7.924], [7.431, 8.528, 7.5], [2.462, 9.601, 9.751], [4.528, 3.07, 13.139], [6.174, 9.24, 12.436], [0.649, 3.451, 6.174], [0.347, 5.81, 5.464], [7.136, 9.569, 9.953], [4.195, 2.248, 6.364], [9.213, 5.822, 5.779], [9.158, 5.789, 7.406], [7.088, 2.965, 11.056], [9.852, 1.128, 5.931], [6.475, 2.854, 14.893], [0.732, 1.809, 12.114], [8.248, 0.815, 6.104], [3.086, 7.684, 8.118], [8.273, 8.459, 6.084], [10.147, 2.132, 8.207], [2.406, 9.74, 11.345], [4.461, 3.284, 9.36], [3.798, 1.894, 8.924], [9.233, -0.028, 13.377], [3.82, 10.062, 12.008], [5.12, 6.064, 10.961], [9.127, 0.438, 22.368], [5.203, 9.274, 23.069], [1.967, 5.654, 21.284], [3.929, 2.132, 24.267], [5.402, 5.595, 22.756], [6.612, 9.8, 19.021], [9.48, 7.241, 21.912], [2.329, 3.537, 20.679], [7.058, 3.189, 18.218], [0.835, 7.036, 19.506], [8.795, 1.43, 19.638], [2.822, 7.158, 24.013], [4.38, 5.751, 14.566], [1.035, 3.808, 22.574], [5.296, 2.062, 22.726], [7.756, 0.395, 23.905], [0.365, 5.804, 22.556], [7.055, 8.711, 21.466], [1.008, 0.457, 18.801], [4.842, 8.851, 18.667], [2.582, 3.811, 23.876], [3.383, 9.112, 24.462], [8.888, 3.196, 22.014], [7.1, 6.2, 21.753], [10.464, 2.006, 22.833], [0.284, 8.956, 18.884], [6.002, 7.543, 23.558], [6.851, 5.382, 24.254], [3.789, 3.715, 22.231], [6.317, 3.78, 22.349], [9.478, -0.27, 17.568], [8.716, 8.916, 23.867], [1.128, 7.753, 23.104], [7.982, 7.334, 20.266], [3.4, 5.805, 16.972], [2.615, 7.525, 20.463], [10.379, 5.423, 18.682], [7.978, 7.017, 23.428], [6.378, 1.014, 17.012], [9.125, 2.065, 24.386], [0.818, 5.555, 16.914], [1.452, 2.141, 24.439], [1.553, 5.566, 24.317], [1.106, 0.149, 22.898], [1.283, 9.226, 20.826], [7.975, 3.404, 20.039], [0.036, 6.324, 13.414], [1.821, 4.386, 18.928], [10.214, 9.245, 22.305], [3.856, 7.185, 22.355], [4.058, 9.152, 20.588], [5.276, 2.032, 18.626], [6.14, 9.952, 24.644], [7.826, 6.989, 16.979], [4.259, 3.668, 17.895], [6.353, 1.899, 20.406], [4.159, 0.29, 18.482], [2.701, 0.246, 20.039], [7.546, 0.056, 20.521], [9.282, 9.232, 20.325], [7.889, 3.708, 23.752], [8.93, 5.129, 17.088], [6.42, 0.334, 22.34], [8.737, 5.365, 19.988], [7.346, 8.827, 16.366], [6.65, 2.147, 24.235], [9.281, 5.441, 23.764], [3.806, 0.336, 22.391], [4.008, 5.423, 24.275], [7.618, 3.613, 16.292], [2.682, 0.531, 24.037], [1.31, 1.865, 21.032], [3.654, 2.15, 20.027], [2.444, 8.846, 18.706], [1.403, 0.415, 11.715], [2.974, 3.934, 13.77], [9.214, 7.457, 18.378], [10.403, 9.488, 13.984], [0.862, 7.919, 13.614], [1.533, 4.652, 14.933], [8.899, 1.998, 16.678], [9.865, 3.422, 19.041], [4.112, 6.827, 19.322], [7.86, 0.09, 16.464], [9.284, 7.094, 15.493], [5.726, 4.683, 19.796], [1.942, 7.603, 15.081], [6.59, 7.109, 18.753], [6.411, 5.423, 16.768], [10.187, 1.718, 18.105], [4.859, 7.902, 16.867], [2.946, 5.424, 12.531], [10.164, 5.445, 15.28], [1.733, 2.722, 12.995], [1.064, 2.639, 17.15], [5.124, 5.496, 18.298], [8.178, 0.256, 14.569], [2.364, 4.155, 16.88], [3.852, 7.194, 15.43], [9.009, 4.133, 14.798]]}, "run_times": ["melt and quench of 2 cells with the learned potential PET-MAD, 64 runs (172 atoms): 2,460 to 5,323 s each on 4 vCPUs (AMD EPYC, Intel Xeon).", "r²SCAN relaxation, 128 runs (172 atoms): 103 to 619 s each on 16 vCPUs (AMD EPYC, Intel Xeon).", "HSE06 single point, 4 runs (172 atoms): 422 to 573 s each on 16 vCPUs (AMD EPYC)."]}